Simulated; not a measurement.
{"formula": "NiPtSb4", "space_group": "P2/m", "property": "surface energy and work function", "of": {"face": "(0 0 1)", "terminations": ["Sb, with Ni at 0.82 Å beneath it as cut", "Sb, with Pt at 0.92 Å beneath it as cut"]}, "method": {"name": "r²SCAN on a slab", "program": "dft", "known_error": "In our r²SCAN tests, work functions were 0.2 eV too low on average and up to 0.7 (37 faces of 16 crystals), and five elements' mean surface energies within 21% of measurement; compounds' are untested."}, "notes": ["The slab has no spin, so any moment that Ni would take up at the face is left out.", "The surface stress is rough: in our test on one face of a metal, it went from 0.8 to 1.9 N/m with the mesh and the thickness.", "The cut breaks 4.7 Ni–Sb (2.53 Å) and 4.7 Pt–Sb (2.68 Å) bonds per nm², for the two new faces together.", "The slab's two sides differ, so its energy and stress are their means, and any pair of numbers is in the order of the terminations.", "The slab is bare and stoichiometric. A learned potential (PET-OMat) chose its cut and starting positions, from which r²SCAN relaxed it, with its middle held. A reconstruction may have been missed, and no other thickness was tried.", "The values leave out spin–orbit coupling."], "caution": "The crystal's structure or ground state is in some doubt; see the notes after the results.", "structure": {"cell": {"a": 5.286, "b": 3.986, "c": 6.414, "beta": 90.61}, "sites": [["Ni", "1a", 0, 0, 0], ["Pt", "1h", 0.5, 0.5, 0.5], ["Sb", "2m", 0.2061, 0, 0.3572], ["Sb", "2n", 0.2744, 0.5, 0.8722]], "relaxed_in": "r²SCAN", "starting_structure": "a guess, made by putting other elements into another crystal's structure, and relaxing or resizing it with learned potentials", "slab": {"atoms": 12, "thickness_A": 12.8, "surface_cell": {"a": 3.99, "b": 5.29, "gamma": 90.0}}}, "values": {"mean_surface_energy_J_per_m2": 0.88, "work_function_eV": [4.62, 4.74], "mean_tensile_surface_stress_averaged_over_directions_N_per_m": 0.8, "outer_atoms_move_out_from_slab_middle_A": [{"Sb": -0.01}, {"Sb": 0.07}]}, "ground_state": {"method": "r²SCAN", "program": "dft", "energy_above_hull_meV_per_atom": 11, "magnetic_order": "none"}, "notes_on_the_results": {"notes": ["The remaining notes are on the crystal's structure and ground state.", "Learned potentials relaxed some other structures of this formula and put them higher, and DFT didn't calculate them, so one may still be lower."]}, "run_times": {"this_property": ["The learned potential PET-OMat, first guess at the structure, which DFT may not use (6 atoms): 10 s on 4 vCPUs (AMD EPYC).", "The learned potential PET-OMat, screening and relaxations of candidate slabs, 3 runs (at most 112 atoms): from 40 s (1 face) to 3.5 min (14 faces) on 16 vCPUs (AMD EPYC), summing to 5.2 min.", "r²SCAN relaxation in a fixed cell, 4 runs (cell with vacuum): from 46 s (12 atoms, 70 k-points, 5 steps) to 2.1 min (30 atoms, 36 k-points, 6 steps) on 16 vCPUs (Intel Xeon), summing to 5.6 min.", "r²SCAN single point, 7 runs: from 11 s (6 atoms, 1,694 k-points) to 2.6 min (30 atoms, 81 k-points, cell with vacuum) on 16 vCPUs, summing to 8.0 min.", "Together these used 5.0 vCPU-hours.", "These runs were for 4 cuts of its faces together."]}}